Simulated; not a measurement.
{"series": "Hyperfine couplings: pairs of H in oxygen vacancies in amorphous In–Ga–Zn oxide (In:Ga:Zn = 1:3:6)", "what_changes": "the site", "about": "These values are gathered from the members' own records, and the series may have further members that aren't given here. A pair of members is compared in the methods that have both. The methods disagree on it if two put it in opposite orders, each by more than any stated margin, and it's otherwise too close to tell if one is within that margin. Signs are counted likewise. A percentage is null where the mean size is within the margin. Agreement between methods doesn't show that they're right.", "quantities": [{"quantity": "¹H's isotropic coupling at an H that isn't a hydroxyl's at charge +1 (with a neutral H atom or a hole on O), in MHz", "methods_and_checks": ["Plane-wave PAW DFT in VASP 6.6.1, with the potentials In_d, Ga_d_GW, Zn, O and H, at 450 eV, in a periodic amorphous cell of about 72 metal atoms, made self-consistent at the one k-point (¼, ¼, ¼). Each run begins with a rough one in PBEsol, which in a charged cell gives a BRMIX warning, as it starts from neutral atoms. Every run is a single point at a structure that r²SCAN relaxed in our DFT code, in a cell that a learned potential had quenched. A defect's structure is a minimum from a search about one site. It needn't be the lowest there, nor its charge the stable one. The cell has one defect for about 100 O, and a uniform background cancels any charge. Its O are matched to the perfect film's by the least movement, which also names any vacant site, and a distance from the defect is from the nearest of that site and its H. r²SCAN and LAK are meta-GGAs, and HSE06 is a screened hybrid. A hyperfine coupling, as ESR or ENDOR sees it, is between the cell's one unpaired electron and a nucleus, with the atoms at rest, scalar relativity and no spin–orbit coupling. It has an isotropic (Fermi contact) part and a dipolar one, and its principal values include both. The core's polarisation is included for O, and left out for the metals. The nuclear g-factors are 5.586 for ¹H, −0.758 for ¹⁷O, 1.231 for ¹¹⁵In, 1.344 for ⁶⁹Ga and 0.350 for ⁶⁷Zn, from PySCF's table. An atom's spin is that within its own sphere, so the atoms' spins add up to less than one, and H's small sphere holds only about 37% of a neutral H atom's. The spread is the share of the atoms over which the spin lies, by the participation ratio of their spins' sizes. The pattern's standard deviation is that in field of all the ESR lines together, resolved splittings included, from the couplings of all the cell's In, Ga and H, taken as those isotopes, over all directions, at a g of 2 and in a much greater field. It isn't one line's width, and where one nucleus gives most of it, ESR may see separate lines. In, Ga and Zn count as bonded to O within 2.65, 2.35 and 2.5 Å, and to H within 2.45, 2.2 and 2.25, and H to O within 1.3. Such a form is almost never the stable one, and many sites have none. Of about 2,100, 99% lay over the mean of the two neighbouring charges in HSE06, and a neutral H atom by 1.7 to 3.2 eV. In eight small radicals in r²SCAN, each element's largest principal values were on average within 3% of those of PySCF with all electrons. In another, whose spin lies in a p orbital of O, r²SCAN's isotropic part there was 50% too large, and HSE06's 4%. At a Zn with spin in its d shell, the core's term that is left out can exceed the isotropic coupling. In six defects' cells in r²SCAN, four k-points moved the largest isotropic coupling by at most 3%, though in three the gap closed, so a larger cell, which wasn't tried, might not hold the electron so. LAK's and HSE06's values are at r²SCAN's structure, and would differ at their own. No second code has repeated a film. Against the largest principal values at ten nuclei, of interstitial Zn in ZnSe, H in CaF₂, muonium in MgO and the radicals ZnH, GaO and InO, HSE06's median miss was 5%, with eight within 30%, which passes our bars of 15% and three quarters. r²SCAN's was 5%, and LAK's 6%. But the only Ga and In among them, in GaO and InO, were 46 and 68% too small in HSE06, 30 and 44% in r²SCAN, and 10 and 12% in LAK. We found no measured coupling of a vacancy, or in a film."], "members": [{"member": "cell 7, site 91, H 153 (Zn2)", "note": "Its form relaxes to another structure in HSE06, and ionises.", "r²SCAN": 4.0, "LAK": 4.0, "HSE06": 5.0}, {"member": "cell 7, site 91, H 154 (Zn2)", "note": "Its form relaxes to another structure in HSE06, and ionises.", "r²SCAN": 312.0, "LAK": 294.0, "HSE06": 385.0}], "agreement": {"margin": 10.0, "all methods": {"on_each_member's_sign": {"agree": 1, "disagree": 0, "too_close_to_tell": 1}, "on_each_pair's_order": {"agree": 1, "disagree": 0}}, "LAK against r²SCAN": {"on_each_member's_sign": {"agree": 1, "disagree": 0, "too_close_to_tell": 1}, "on_each_pair's_order": {"agree": 1, "disagree": 0}, "mean_difference": -9.0, "mean_absolute_difference_as_percent_of_the_mean_size": 5.7, "mean_absolute_difference_in_changes_between_members_as_percent_of_their_mean_size": 5.8}, "HSE06 against r²SCAN": {"on_each_member's_sign": {"agree": 1, "disagree": 0, "too_close_to_tell": 1}, "on_each_pair's_order": {"agree": 1, "disagree": 0}, "mean_difference": 37.0, "mean_absolute_difference_as_percent_of_the_mean_size": 23.4, "mean_absolute_difference_in_changes_between_members_as_percent_of_their_mean_size": 23.4}}}]}